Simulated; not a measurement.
{"material": "amorphous Si₆₃B₂₁K₁₆ oxide", "nominal_atomic_percent": {"B": 7.91, "K": 6.03, "O": 62.34, "Si": 23.73}, "how_its_cells_were_made": "The learned potential PET-MAD-S 1.6 cooled 6 melts of about 101 atoms (starting temperature 4300 to 4500 K) at 120 K/ps, with its pressure corrected to DFT's, to 45% of their starting temperature, and then to 300 K in a few ps. VASP, in r²SCAN+rVV10 without spin, then relaxed each glass's atoms and volume at 0 K. Springs kept the hot anions from pairing. So fast a quench leaves more disorder than a real glass has, and the composition may really crystallise or unmix.", "cell": "Number 3 of 6. One cell's values scatter about the glass's.", "atoms_in_the_cell": {"B": 8, "K": 6, "O": 63, "Si": 24}, "structure": {"method": "A learned potential's quench, last relaxed in r²SCAN+rVV10 by our DFT code.", "cubic_cell_side_angstrom": 11.629, "positions_angstrom": {"B": [[11.32, 1.67, 7.28], [8.13, 4.28, 11.25], [1.44, 10.85, 11.52], [7.04, 2.08, 11.54], [9.04, 6.46, 3.85], [9.19, 2.2, 5.95], [8.26, 9.97, 6.66], [7.0, 5.59, 7.32]], "K": [[6.67, 2.45, 8.61], [1.06, 1.88, 2.93], [5.66, 11.27, 2.17], [0.79, 6.54, 7.64], [4.57, 5.91, 9.73], [8.69, 10.63, 10.3]], "O": [[9.42, 5.26, 4.37], [1.96, 10.03, 8.67], [7.91, 1.87, 6.24], [3.2, 2.8, 7.57], [1.17, 11.14, 1.18], [3.24, 11.54, 2.82], [9.88, 10.04, 3.9], [7.73, 9.6, 5.45], [6.58, 5.0, 8.41], [11.0, 9.79, 8.39], [0.08, 8.22, 3.43], [9.34, 10.84, 6.69], [3.15, 7.24, 7.72], [5.38, 2.28, 6.11], [7.76, 6.81, 7.33], [4.23, 4.9, 4.94], [7.25, 1.01, 10.84], [10.1, 2.15, 6.98], [2.77, 4.1, 2.9], [9.11, 7.6, 4.6], [3.06, 2.55, 4.92], [7.98, 5.63, 11.1], [9.31, 3.73, 0.08], [11.54, 9.58, 5.83], [4.39, 11.09, 8.78], [8.65, 8.1, 0.46], [7.63, 7.88, 9.8], [7.74, 9.02, 2.81], [0.04, 0.36, 7.02], [0.37, 7.97, 0.69], [2.63, 4.8, 0.4], [2.27, 0.98, 9.25], [2.24, 8.99, 2.24], [1.55, 6.36, 2.37], [10.4, 3.77, 2.44], [5.04, 7.26, 5.81], [4.28, 9.55, 6.62], [5.15, 3.02, 3.29], [6.09, 6.21, 3.69], [6.09, 4.67, 1.55], [0.67, 8.03, 9.9], [7.12, 3.42, 10.99], [0.38, 10.57, 10.68], [0.83, 10.75, 3.65], [10.11, 7.08, 10.22], [8.61, 6.52, 2.55], [3.55, 0.42, 6.48], [6.65, 0.68, 4.19], [6.36, 7.32, 1.36], [5.59, 8.05, 8.27], [6.68, 5.17, 6.01], [0.58, 2.51, 7.89], [6.13, 11.59, 6.8], [0.31, 3.53, 0.3], [9.68, 2.67, 4.74], [2.75, 10.84, 11.02], [6.58, 2.08, 1.25], [7.85, 9.43, 7.83], [7.8, 3.53, 3.12], [0.81, 5.69, 10.4], [4.07, 6.28, 1.96], [2.06, 3.51, 9.83], [10.81, 5.86, 0.66]], "Si": [[3.86, 3.64, 4.02], [11.54, 6.95, 11.06], [9.29, 3.8, 3.64], [1.41, 4.36, 11.04], [4.38, 7.99, 7.12], [7.19, 7.99, 8.25], [10.59, 4.3, 0.89], [4.64, 11.01, 7.14], [1.04, 7.89, 2.15], [7.86, 7.76, 1.81], [5.65, 6.1, 2.15], [5.52, 5.89, 5.17], [2.03, 2.43, 8.63], [8.61, 7.08, 10.79], [2.9, 11.13, 9.41], [6.42, 3.27, 2.32], [10.91, 10.56, 6.96], [3.8, 2.0, 6.27], [2.05, 10.61, 2.51], [8.6, 9.11, 4.19], [6.54, 1.14, 5.65], [0.61, 9.53, 9.43], [2.74, 5.39, 1.91], [11.43, 9.64, 4.19]]}}, "density": {"method": "The volume that VASP's r²SCAN+rVV10 gave after the learned potential's quench.", "known_error": "It was 4% from the measured density (root mean square) in 45 oxide glasses and dense films.", "g_per_cm3": 2.12}, "thermal_conductivity": {"method": "Calculated by the harmonic theory of Allen and Feldman, in r²SCAN+rVV10 without spin, by our plane-wave PAW DFT code. That relaxed the cell's atoms again at its volume, to 0.003 eV/Å, and found its force constants by perturbation theory, at 500 eV and Γ. They were interpolated to 4×4×4 wavevectors, with the long-ranged forces of the Born charges. A mode's diffusivity sums its couplings to the others by the heat flux, and we gave that sum's delta function a Gaussian's standard deviation of 1.5 meV, which is four spacings of the lower half of the modes. The modes have Bose–Einstein statistics, and the structure is frozen at every temperature. Anharmonicity, the long free paths of sound waves, any electrons' heat and a film's interfaces are left out.", "known_error": "It usually reads low, and it failed its check on films. For about 55 bulk oxide glasses at room temperature, it gave a median 0.8 of the measured value, and 0.65 to 1.1 for eight in ten. About a quarter of those were measured as diffusivities, which we multiplied by our own heat capacities. For 19 oxide and nitride films the median was 0.8 too, but that range was 0.5 to 1.6, and it predicted the changes between one laboratory's films no better than assuming none. In–Zn and In–Ga–Zn oxides read 0.45 to 0.75, and no oxide of Hf or Zr could be checked. Other temperatures are nearly unchecked, and the cold values can be much lower still, as Si₃N₄'s was at 100 K.", "at_300_k_w_per_m_k": 0.602, "along_x_y_and_z_at_300_k_w_per_m_k": [0.57, 0.498, 0.736], "by_temperature_w_per_m_k": {"100 K": 0.314, "150 K": 0.422, "200 K": 0.5, "250 K": 0.557, "300 K": 0.602, "400 K": 0.664, "500 K": 0.705, "600 K": 0.733}}, "dielectric_response": {"method": "Perturbation theory in r²SCAN+rVV10 by our DFT code, on a shifted 2×2×2 mesh, with the ions' part from the harmonic modes at Γ. One soft mode can dominate that part in a cell.", "known_error": "These weren't themselves checked against measurements. In 356 oxide cells both constants were a median 2% above those of a method in VASP, whose static constant erred by about 25% against measured oxides. That one was 1.6 to 1.8 times too high for five of nine films with much La or Zr, and only 0.4 to 0.6 of the four highest measured constants, those of Nb₂O₅, SrTa₂O₆, LaLuO₃ and a bismuth borate.", "electronic_dielectric_constant": 2.11, "static_dielectric_constant": 4.91, "mean_born_charges_e": {"B": 2.14, "K": 1.18, "O": -1.57, "Si": 3.1}}, "run_times": ["r²SCAN+rVV10 relaxation, perturbation theory with a field and Allen–Feldman sums in our DFT code (101 atoms): 410 s on 16 vCPUs (AMD EPYC)."]}